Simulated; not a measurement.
{"formula": "FeAsSe", "space_group": "Pmn2_1", "property": "Bader charges", "method": {"name": "r²SCAN, with Bader's analysis of the density", "program": "our DFT code", "known_error": "In our tests on over 100 crystals, our DFT code's and VASP's mean charges of an element differed by 0.01 e in the median, and by about 0.3 e at most, in perchlorates, where our DFT code's match a calculation with all the electrons."}, "notes": ["A Bader charge is not an oxidation state: in a salt it's usually smaller, and in an alloy it also counts how the atoms share the space.", "Our own script averages the atoms' charges, and gives any maximum of the density on a bond between two like atoms of a non-metal or metalloid to those atoms.", "Electrons between the atoms, as in an electride, count as an atom's unless the density has a maximum there.", "The remaining notes are on the crystal's structure and ground state.", "r²SCAN can give a metal moments that are too large, or that the real one lacks, and can choose the wrong order."], "structure": {"cell": {"a": 3.348, "b": 5.88, "c": 4.956}, "sites": [["Fe", "2a", 0, 0.2501, 0], ["As", "2a", 0, 0.6103, 0.2014], ["Se", "2a", 0, 0.8791, 0.8116]], "relaxed_in": "r²SCAN", "starting_structure": "a calculated one from the Open Quantum Materials Database"}, "values": {"mean_charges_e": {"Fe": 0.52, "As": -0.07, "Se": -0.45}, "mean_basin_volumes_Å3": {"Fe": 10.7, "As": 18.2, "Se": 19.9}}, "ground_state": {"method": "r²SCAN", "program": "our DFT code", "energy_above_hull_meV_per_atom": 50, "magnetic_order": "antiferromagnetic"}, "run_times": {"this_property": ["Our DFT code, r²SCAN single point with Bader charges (6 atoms, 840 k-points, spin-polarised): 65 s on 16 vCPUs (Intel Xeon)."]}}